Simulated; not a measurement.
{"formula": "C10H20MnO12", "space_group": "P-1", "property": "Bader charges", "method": {"name": "r²SCAN+U+rVV10 (U = 1.7 eV on Mn), with Bader's analysis of the density", "program": "our DFT code", "known_error": "In our tests on over 100 crystals, our DFT code's and VASP's mean charges of an element differed by 0.01 e in the median, and by about 0.3 e at most, in perchlorates, where our DFT code's match a calculation with all the electrons."}, "notes": ["Sites are numbered by element in the order of the structure's list, and are given only where an element's atoms differ by 0.05 e or more.", "A Bader charge is not an oxidation state: in a salt it's usually smaller, and in an alloy it also counts how the atoms share the space.", "Our own script averages the atoms' charges, and gives any maximum of the density on a bond between two like atoms of a non-metal or metalloid to those atoms.", "The remaining notes are on the crystal's structure and ground state.", "In our tests on oxides of divalent Mn or Ni, the gap in r²SCAN with a U was mostly too narrow, by up to 1.8 eV.", "r²SCAN+U+rVV10 can choose the wrong magnetic order, or give one to a crystal that really has none."], "caution": "The crystal's structure or ground state is in some doubt; see the notes after the results.", "values": {"mean_charges_e": {"Mn": 1.61, "H": 0.42, "C": 0.52, "O": -1.26}, "charges_of_unlike_sites_e": {"H1": 0.65, "H2": 0.08, "H3": 0.11, "H4": 0.64, "H5": 0.62, "H6": 0.07, "H7": 0.63, "H8": 0.63, "H9": 0.66, "H10": 0.08, "C1": -0.03, "C2": -0.05, "C3": 0.48, "C4": 1.74, "C5": 0.46, "O1": -1.28, "O2": -1.28, "O3": -1.29, "O4": -1.17, "O5": -1.28, "O6": -1.28}, "mean_basin_volumes_Å3": {"Mn": 10.3, "H": 3.4, "C": 8.4, "O": 16.6}}, "structure": {"cell": {"a": 5.408, "b": 6.358, "c": 11.386, "alpha": 101.62, "beta": 93.28, "gamma": 107.26}, "sites": [["Mn", "1a", 0, 0, 0], ["H", "2i", 0.0071, 0.129, 0.7907], ["H", "2i", 0.1216, 0.7161, 0.7126], ["H", "2i", 0.1787, 0.1889, 0.4233], ["H", "2i", 0.2237, 0.689, 0.0455], ["H", "2i", 0.3019, 0.2559, 0.8494], ["H", "2i", 0.2931, 0.0695, 0.5899], ["H", "2i", 0.3487, 0.7621, 0.9327], ["H", "2i", 0.3546, 0.1428, 0.2018], ["H", "2i", 0.3559, 0.3714, 0.1643], ["H", "2i", 0.4427, 0.7355, 0.456], ["C", "2i", 0.0679, 0.6219, 0.6192], ["C", "2i", 0.1009, 0.3243, 0.4578], ["C", "2i", 0.1695, 0.4473, 0.5775], ["C", "2i", 0.3752, 0.7762, 0.2766], ["C", "2i", 0.4451, 0.2344, 0.6196], ["O", "2i", 0.1505, 0.1264, 0.8484], ["O", "2i", 0.1891, 0.7401, 0.9717], ["O", "2i", 0.275, 0.9329, 0.2965], ["O", "2i", 0.3362, 0.4093, 0.6595], ["O", "2i", 0.3493, 0.212, 0.1326], ["O", "2i", 0.34, 0.6341, 0.1771]], "relaxed_in": "r²SCAN+U+rVV10 (U = 1.7 eV on Mn)", "starting_structure": "a measured one from the Crystallography Open Database"}, "ground_state": {"method": "r²SCAN+U+rVV10", "program": "our DFT code", "energy_above_hull_meV_per_atom": 127, "magnetic_order": "ferromagnetic", "kind_of_order_is_decided_in_this_method": false}, "notes_on_the_results": {"notes": ["The remaining notes are on the crystal's structure and ground state.", "Its volume ends 6% smaller than in the measured structure from which it began. The calculation leaves out thermal and zero-point expansion.", "The magnetic order is undecided, since the lowest states are too close to rank with confidence."]}, "run_times": {"this_property": ["Our DFT code, r²SCAN+U+rVV10 single point with Bader charges (43 atoms, 144 k-points, spin-polarised): 80 s on 16 vCPUs (AMD EPYC)."]}}